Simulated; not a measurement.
{"formula": "Ag2Au4Ga", "space_group": "C2/m", "property": "optical response and colour of a metal", "method": {"name": "r²SCAN", "program": "dft", "known_error": "In our tests on 21 metals, its reflectance near 633 nm missed the measured one by 4 percentage points in the median, but by 19 to 28 in copper, TiN and AuAl₂, and in an earlier test by 38 in VN."}, "notes": ["The spectrum is that of independent particles, without local fields or spin–orbit coupling. The free electrons' damping isn't calculated, but taken as 0.1 eV. The transitions between bands are smeared by 0.1 eV, and their lifetimes, which would smooth peaks and dips, are left out.", "A reflectance is a flat surface's at normal incidence, and the colour is that of its mirror reflection in daylight. They and ε are means over polarisations. The film is free-standing and has that mean ε, and the sunlight is AM1.5G. The sphere is far smaller than the wavelength, and a value for a range is a mean over photon energy.", "r²SCAN puts the filled d bands of Ag and Au too high, so any transitions from them begin too low, in a true metal by some tenths of an eV.", "The lowest plasmon is taken as the first energy at which ε₁ rises through zero with an ε₂ under 2, or under 5 if that zero is sharp."], "values": {"unscreened_plasma_energy_of_free_electrons_eV": 6.52, "least_unscreened_plasma_energy_over_polarisations_eV": 5.56, "polarisation_of_plasmon_and_onset": "in the direction in which the crystal conducts best", "lowest_plasmon_eV": null, "interband_onset_eV": null, "reflectance_percent": {"450 nm": 63, "550 nm": 76, "633 nm": 78, "650 nm": 79}, "permittivity_at_633_nm": {"ε1": -18, "ε2": 13}, "interband_ε2": {"0.5 eV": 73, "0.75 eV": 64, "1 eV": 46, "1.25 eV": 38, "1.5 eV": 24, "2 eV": 12, "3 eV": 6.4, "5 eV": 5.0}, "plasmonic_quality_−ε1/ε2_at_633_nm": 1.4, "colour_CIELAB": {"L*": 90, "a*": -2, "b*": 10, "C*": 10}, "sunlight_absorbed_by_an_opaque_piece_percent": 24, "daylight_through_a_10_nm_film_percent": 32, "width_of_hyperbolic_range_eV": 0.0, "absorption_of_a_small_sphere_in_water_um2_per_um3": {"400 to 700 nm": 23, "700 to 1350 nm": 2.4}, "mean_interband_ε2_from_800_to_2500_nm": 49}, "structure": {"cell": {"a": 14.677, "b": 2.9, "c": 6.52, "beta": 115.54}, "sites": [["Ag", "4i", 0.2299, 0, 0.1908], ["Au", "4i", 0.0899, 0, 0.7287], ["Au", "4i", 0.3923, 0, 0.6381], ["Ga", "2a", 0, 0, 0]], "relaxed_in": "r²SCAN", "starting_structure": "a calculated one from the Alexandria database"}, "ground_state": {"method": "r²SCAN", "program": "dft", "energy_above_hull_meV_per_atom": 72, "magnetic_order": "none"}, "notes_on_the_results": {"notes": ["The free electrons' plasma energy is 6.52 eV (7.1 along c, 6.8 along b and 5.6 perpendicular to the bc plane). The plasmon is given for light polarised in the direction in which the crystal conducts best. That polarisation's ε₁ first rises through zero at 8.00 eV, but with an ε₂ of 3.0 that is too damped to count as a plasmon. With such a loss a zero counts only if its width is under a fifth of its energy, and this one's width is more than that energy. That polarisation has no plasmon up to 23 eV.", "Up to 8 eV, the mean ε₂ of the transitions between bands has a local peak of 80 at 0.6 eV. For light polarised in the direction in which the crystal conducts best, the ε₂ of the transitions between bands is already over 1 at 0.3 eV, the lowest energy that is looked at, so no onset is given.", "At 633 nm, by axis, ε is −20 + 9.5i along b, −18 + 12i nearly perpendicular to the ab plane and −16 + 16i at 6° from a. Depending on the polarisation, the reflectance runs from 73 to 84%, a contrast of 11 points.", "The absorption of a small sphere of it in water has no strong, clear peak between 0.5 and 5 eV, but rises to 80 μm² per μm³ by 5 eV. The sphere's plasmon needs ε₁ near −3.5 and a small ε₂.", "From 7.61 eV to 8 eV, the highest that is looked at, ε₁ is negative for one polarisation and positive for another. But to count as hyperbolic it has to be larger in size than ε₂ in both, and no such range is 0.05 eV wide. Within that stretch it comes nearest at 7.80 eV, where ε is −0.06 + 3.1i at 5° from c and 0.06 + 3.1i nearly perpendicular to the bc plane."]}, "run_times": {"this_property": ["r²SCAN single point with independent-particle optics (7 atoms, 450 k-points, 104 bands, k·p interpolation between the k-points): 94 s on 4 vCPUs (Intel Xeon)."]}}